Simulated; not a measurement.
{"material": "amorphous SiO₂/largely crystalline HfO₂ with an oxide layer of 75% Pa and 25% Ga", "family": "dipole layers between amorphous silica and largely crystalline hafnia", "design": {"dopant": "Pa", "codopant": "Ga", "share": 25}, "added_cations_1e14_per_cm2": {"Ga": 1.81, "Pa": 5.44}, "method": "Learned potentials made this structure. NEP89 quenched the two films, and PET-MAD relaxed them, and then, with every mass set to 25 u, melted the middle of the stack at 5000 K, held it at 3200 K for 4.5 ps, cooled it to 1400 K in 9 ps and then to 100 K, and relaxed it. r²SCAN at 500 eV (PAW, Γ point, dipole correction) then relaxed it for up to 12 steps, towards 0.12 eV/Å. Atoms tagged 0 stayed where the potentials put them, and those tagged 2 moved as one body. The undoped stacks' and crystalline oxides' values were calculated beforehand in the DFT code, with the same PAW files. A threshold shift is the vacuum step of a blank, which is the same stack with a layer of HfO₂, less this stack's.", "check_against_measurements": "This method missed its check: for six elements, differences between mean shifts were 0.32 V off, where 0.25 was allowed and predicting no change gives 0.44. That supports a large change's direction, and not its size. The other quantities are unchecked. No measured shift was compared for Ga. No measured shift was compared for Pa.", "limits": "There is no silicon channel, gate metal or fixed charge, and the layer was put at the interface by hand. The potentials have no explicit long-range electrostatics. PET-MAD's energies favour large dipoles more than r²SCAN's do, so it probably exaggerates differences between layers. The slab's free faces can set its gap. The melt's height is fixed by an assumed volume for each oxide, which the added thickness mostly repeats.", "note": "This is one small glass. Its step scatters from glass to glass by 0.6 to 1.2 V, depending on the layer, so only the mean of many is a prediction. A state's shares are as the DFT code divides it among the atoms, and another division would give other shares.", "zero_of_the_shifts": "The blank only adds HfO₂ to HfO₂, which should shift nothing, yet its vacuum step lies 0.26 ± 0.05 V from that of the stack with no layer, for an unknown cause. So the zero of these shifts is unsure by about that much, and those from the blank were mostly more negative than the measured ones. This layer's mean shift is negative from the blank and positive from the stack with no layer, so the calculation doesn't show which way it moves a threshold.", "threshold_shift_of_all_cells_V": {"mean": -0.136, "standard_error": 0.065, "cells": 128, "mean_from_the_stack_with_no_layer": 0.129}, "r2SCAN": {"vacuum_step_hafnia_less_silica_eV": -1.726, "slab_gap_eV": 3.016, "highest_filled_state_shares": {"Si": 0.0, "O": 0.93, "Hf": 0.03, "Pa": 0.03, "Ga": 0.0}, "lowest_empty_state_shares": {"Si": 0.0, "O": 0.11, "Hf": 0.0, "Pa": 0.89, "Ga": 0.0}, "threshold_shift_V": 1.105, "largest_force_left_eV_per_angstrom": 0.288, "dopants": {"Ga": {"effective_coordination_number": 3.95, "oxygen_bond_angstrom": 1.866, "share_of_its_oxygens_on_Si": 0.12, "share_of_its_oxygens_on_Hf": 0.75}, "Pa": {"effective_coordination_number": 5.7, "oxygen_bond_angstrom": 2.185, "share_of_its_oxygens_on_Si": 0.38, "share_of_its_oxygens_on_Hf": 0.56}}, "Si_O_Si_bridges": 42, "oxygens_on_one_Si": 13, "O_O_bonds": 0}, "structure_from_the_learned_potentials": {"cell_angstrom": [10.5, 10.5, 30.0], "elements": "Si O O Si Si O O O O Si O O O Si O Si O Si O O O O Si O Si Si Si Si O O Si O O O Si Si Si Si O O O O Si O O O Si O O O O O O O O Si O O O O O O O O O Si O Si O Si O Si O O O Hf O O Hf O Hf Hf Hf O O Hf Hf O Hf O O O Hf O Hf O O O O O Hf Hf O O Hf O Hf O O O O O O Hf Hf O O Hf O O O O O Hf O Hf O O O Hf O Hf O O O Hf Hf O O Hf O O O O Pa O O O Pa O O O O O Pa O O Pa Ga O O O O O Pa Pa O Ga O O", "tags": "01111010111010101101110001110011001101001000010100111111110111100010000121221121212121122221121111212221221111211112212212112222221221121211212111111111111111111111111111", "positions_angstrom": [[6.169, 8.598, 8.724], [1.037, 0.046, 11.776], [9.564, 3.189, 9.858], [10.108, 10.089, 11.11], [0.039, 7.094, 14.717], [3.147, 6.063, 6.965], [2.595, 5.583, 11.856], [7.966, 6.501, 6.222], [5.596, 7.893, 10.002], [9.806, 6.558, 11.946], [1.847, 9.736, 14.286], [3.481, 0.656, 8.385], [3.323, 4.651, 14.282], [1.668, 5.991, 7.656], [9.4, 6.77, 13.486], [1.436, 3.488, 6.356], [4.826, 9.789, 14.657], [5.062, 10.161, 13.076], [7.749, 8.847, 8.916], [1.145, 6.115, 13.978], [4.978, 1.365, 10.363], [3.358, 7.802, 11.072], [9.06, 3.06, 6.702], [9.16, 4.525, 7.346], [2.323, 1.757, 8.573], [8.935, 3.856, 11.191], [6.024, 4.693, 11.734], [2.123, 6.774, 10.796], [2.502, 4.258, 5.343], [5.231, 5.897, 5.565], [8.935, 7.959, 9.583], [8.247, 3.898, 15.046], [0.892, 1.212, 9.094], [1.892, 6.64, 9.135], [4.952, 7.642, 11.435], [2.103, 0.204, 12.996], [6.396, 6.218, 6.709], [9.113, 9.77, 13.977], [6.425, 4.864, 7.646], [9.197, 1.808, 7.735], [8.723, 2.725, 12.344], [5.918, 7.503, 7.565], [6.14, 3.351, 7.069], [2.119, 2.193, 7.02], [5.834, 2.175, 8.139], [2.909, 2.841, 9.638], [3.899, 4.96, 5.993], [5.49, 6.211, 11.984], [10.445, 3.09, 5.762], [4.702, 3.563, 6.32], [7.579, 9.896, 14.462], [3.618, 2.691, 12.231], [7.494, 4.594, 11.056], [0.723, 7.256, 11.474], [8.643, 7.22, 11.002], [4.136, 2.735, 10.708], [5.05, 4.048, 10.604], [9.26, 0.747, 10.352], [7.493, 2.953, 6.187], [2.109, 5.08, 17.278], [9.19, 9.631, 12.366], [10.169, 8.98, 9.911], [3.586, 10.461, 12.437], [9.209, 6.753, 8.553], [0.376, 6.528, 6.735], [5.028, 0.92, 8.804], [9.993, 4.986, 11.615], [9.854, 1.72, 9.218], [5.696, 10.062, 8.304], [9.309, 6.097, 7.105], [1.32, 4.409, 7.716], [2.656, 5.923, 13.484], [7.147, 10.111, 22.839], [6.071, 2.082, 15.526], [1.893, 2.375, 24.605], [5.397, 3.746, 23.129], [2.048, 1.567, 13.93], [4.964, 9.511, 17.275], [3.649, 6.33, 24.232], [8.896, 3.198, 20.854], [1.897, 3.745, 23.132], [1.663, 10.195, 18.945], [8.896, 8.997, 23.132], [4.864, 7.107, 16.329], [5.399, 5.185, 24.656], [6.942, 2.337, 20.526], [0.292, 7.471, 20.564], [7.145, 7.585, 22.648], [0.149, 6.332, 24.232], [0.144, 7.584, 22.648], [8.896, 7.626, 24.605], [7.366, 0.424, 20.205], [1.952, 3.125, 17.674], [5.398, 10.435, 24.655], [0.95, 6.683, 17.612], [7.863, 5.707, 20.403], [9.972, 6.243, 16.043], [10.463, 0.481, 20.074], [1.894, 7.625, 24.607], [10.05, 8.708, 14.749], [1.896, 8.996, 23.133], [7.148, 6.331, 24.231], [3.641, 7.584, 22.649], [3.67, 2.399, 16.439], [0.147, 1.082, 24.23], [0.147, 10.109, 22.842], [0.351, 2.393, 20.455], [2.014, 6.449, 20.551], [1.725, 8.962, 20.98], [2.114, 1.696, 19.224], [0.143, 2.333, 22.646], [2.247, 10.184, 16.936], [6.956, 8.556, 18.837], [8.744, 4.628, 19.028], [7.031, 7.445, 20.52], [8.897, 10.435, 24.655], [3.64, 2.333, 22.646], [5.522, 10.064, 19.15], [0.148, 4.861, 22.842], [1.897, 10.434, 24.656], [5.085, 1.559, 19.443], [5.394, 2.376, 24.601], [6.008, 3.822, 13.141], [3.493, 7.764, 20.431], [1.9, 5.183, 24.657], [3.647, 1.082, 24.23], [8.894, 2.376, 24.601], [3.647, 4.86, 22.842], [5.394, 7.626, 24.603], [8.897, 3.747, 23.13], [5.424, 8.837, 21.002], [7.148, 1.083, 24.228], [3.646, 10.109, 22.842], [5.529, 4.357, 16.789], [2.901, 7.356, 18.187], [5.396, 8.997, 23.131], [5.593, 2.472, 17.491], [7.142, 2.336, 22.645], [5.354, 3.5, 21.068], [0.826, 0.672, 15.668], [8.898, 5.185, 24.655], [7.317, 7.045, 15.277], [7.148, 4.862, 22.84], [10.23, 6.084, 19.127], [3.288, 8.608, 15.695], [7.828, 5.545, 17.611], [7.213, 3.13, 18.702], [3.445, 7.272, 13.957], [7.574, 2.266, 14.03], [0.986, 2.536, 16.123], [3.545, 9.628, 19.461], [5.09, 6.586, 19.759], [9.675, 0.752, 14.464], [0.07, 3.416, 18.74], [4.391, 5.695, 17.822], [10.414, 0.448, 17.5], [8.685, 8.91, 17.016], [8.795, 10.124, 18.641], [8.216, 5.548, 15.851], [2.011, 3.421, 21.045], [1.375, 7.638, 15.888], [3.861, 3.705, 18.723], [5.574, 8.824, 12.354], [5.893, 1.047, 13.058], [4.027, 2.704, 14.265], [6.715, 8.729, 16.161], [8.875, 8.452, 20.844], [3.71, 2.817, 20.421], [6.929, 0.54, 17.658], [0.453, 8.493, 18.743]]}, "structure_after_r2SCAN": {"cell_angstrom": [10.5, 10.5, 30.0], "elements": "Si O O Si Si O O O O Si O O O Si O Si O Si O O O O Si O Si Si Si Si O O Si O O O Si Si Si Si O O O O Si O O O Si O O O O O O O O Si O O O O O O O O O Si O Si O Si O Si O O O Hf O O Hf O Hf Hf Hf O O Hf Hf O Hf O O O Hf O Hf O O O O O Hf Hf O O Hf O Hf O O O O O O Hf Hf O O Hf O O O O O Hf O Hf O O O Hf O Hf O O O Hf Hf O O Hf O O O O Pa O O O Pa O O O O O Pa O O Pa Ga O O O O O Pa Pa O Ga O O", "tags": "01111010111010101101110001110011001101001000010100111111110111100010000121221121212121122221121111212221221111211112212212112222221221121211212111111111111111111111111111", "positions_angstrom": [[6.169, 8.598, 8.724], [0.805, 0.025, 11.867], [9.547, 3.173, 9.898], [9.926, 10.068, 11.126], [-0.21, 7.035, 14.686], [3.147, 6.063, 6.965], [2.472, 5.55, 11.859], [7.966, 6.501, 6.222], [5.557, 7.912, 10.0], [9.68, 6.499, 11.915], [1.542, 9.792, 14.404], [3.481, 0.656, 8.385], [3.092, 4.641, 14.286], [1.668, 5.991, 7.656], [9.19, 6.89, 13.406], [1.436, 3.488, 6.356], [4.581, 9.558, 14.745], [4.805, 10.033, 13.198], [7.749, 8.847, 8.916], [0.869, 6.031, 13.926], [4.95, 1.382, 10.368], [3.269, 7.768, 11.067], [9.06, 3.06, 6.702], [9.16, 4.525, 7.346], [2.323, 1.757, 8.573], [8.806, 3.774, 11.212], [5.926, 4.682, 11.702], [2.039, 6.741, 10.789], [2.502, 4.258, 5.343], [5.231, 5.897, 5.565], [8.898, 7.932, 9.581], [8.095, 3.792, 14.801], [0.892, 1.212, 9.094], [1.892, 6.64, 9.135], [4.862, 7.622, 11.398], [1.833, 0.229, 13.09], [6.396, 6.218, 6.709], [8.717, 9.566, 13.919], [6.425, 4.864, 7.646], [9.197, 1.808, 7.735], [8.461, 2.587, 12.274], [5.918, 7.503, 7.565], [6.14, 3.351, 7.069], [2.119, 2.193, 7.02], [5.834, 2.175, 8.139], [2.874, 2.865, 9.607], [3.899, 4.96, 5.993], [5.414, 6.204, 11.971], [10.445, 3.09, 5.762], [4.702, 3.563, 6.32], [7.215, 9.38, 14.423], [3.496, 2.668, 12.183], [7.391, 4.558, 11.016], [0.608, 7.167, 11.439], [8.54, 7.143, 10.947], [4.075, 2.738, 10.688], [4.94, 4.077, 10.566], [9.18, 0.729, 10.294], [7.493, 2.953, 6.187], [1.33, 4.789, 17.334], [8.928, 9.583, 12.319], [10.112, 8.951, 9.962], [3.335, 10.415, 12.603], [9.209, 6.753, 8.553], [0.376, 6.528, 6.735], [5.028, 0.92, 8.804], [9.822, 4.899, 11.758], [9.854, 1.72, 9.218], [5.696, 10.062, 8.304], [9.309, 6.097, 7.105], [1.32, 4.409, 7.716], [2.409, 5.893, 13.478], [6.453, 9.697, 22.893], [5.703, 2.203, 15.565], [1.199, 1.961, 24.659], [4.703, 3.333, 23.183], [1.818, 1.664, 13.846], [4.364, 9.323, 17.268], [2.955, 5.916, 24.286], [8.245, 2.798, 20.908], [1.202, 3.331, 23.186], [1.072, 9.851, 19.045], [8.202, 8.583, 23.186], [4.237, 6.932, 16.476], [4.705, 4.771, 24.71], [6.294, 1.934, 20.505], [-0.314, 7.034, 20.644], [6.451, 7.171, 22.702], [-0.545, 5.918, 24.286], [-0.55, 7.17, 22.702], [8.202, 7.212, 24.659], [6.69, 0.028, 20.166], [1.3, 2.829, 17.738], [4.704, 10.021, 24.709], [0.195, 6.449, 17.596], [7.138, 5.305, 20.281], [9.558, 6.138, 15.871], [9.851, 0.097, 20.137], [1.2, 7.211, 24.661], [9.801, 8.702, 14.806], [1.202, 8.582, 23.187], [6.454, 5.918, 24.285], [2.947, 7.17, 22.703], [3.201, 2.437, 16.366], [-0.547, 0.668, 24.284], [-0.548, 9.696, 22.896], [-0.324, 1.999, 20.542], [1.382, 6.064, 20.766], [1.075, 8.583, 21.033], [1.543, 1.36, 19.327], [-0.551, 1.92, 22.7], [1.672, 9.902, 17.077], [6.251, 8.124, 18.87], [8.198, 4.202, 19.031], [6.316, 7.015, 20.556], [8.202, 10.021, 24.709], [2.946, 1.92, 22.7], [4.884, 9.701, 19.149], [-0.546, 4.447, 22.896], [1.203, 10.02, 24.71], [4.6, 1.216, 19.18], [4.7, 1.963, 24.655], [5.859, 3.752, 13.068], [2.837, 7.407, 20.541], [1.205, 4.77, 24.711], [2.953, 0.669, 24.284], [8.2, 1.963, 24.655], [2.953, 4.446, 22.896], [4.7, 7.212, 24.657], [8.203, 3.334, 23.184], [4.748, 8.422, 21.07], [6.453, 0.669, 24.282], [2.952, 9.696, 22.896], [5.102, 4.372, 17.214], [2.154, 7.028, 18.381], [4.702, 8.584, 23.185], [5.012, 2.416, 17.467], [6.448, 1.922, 22.699], [4.641, 2.991, 21.084], [0.175, 0.212, 15.834], [8.204, 4.771, 24.709], [6.711, 6.679, 15.271], [6.454, 4.448, 22.894], [9.677, 5.7, 19.192], [2.903, 8.516, 15.768], [7.744, 4.91, 17.384], [6.693, 2.732, 18.716], [3.097, 7.283, 13.964], [7.296, 2.192, 13.969], [0.45, 2.064, 16.208], [2.946, 9.306, 19.559], [4.357, 6.203, 19.788], [9.11, 0.586, 14.486], [-0.517, 3.009, 18.803], [3.563, 5.478, 17.859], [9.758, -0.051, 17.589], [8.171, 8.152, 17.198], [8.244, 9.51, 18.804], [7.866, 5.363, 15.682], [1.296, 3.09, 21.108], [1.011, 7.446, 15.944], [3.157, 3.416, 18.76], [5.38, 8.818, 12.347], [5.616, 0.942, 13.213], [3.701, 2.664, 14.23], [6.339, 8.428, 16.201], [8.195, 8.029, 20.844], [2.96, 2.531, 20.434], [6.72, -0.214, 17.471], [-0.187, 8.156, 18.855]]}, "run_times": ["melt and quench of 2 cells with the learned potential PET-MAD, 64 runs (170 atoms): 2,707 to 6,638 s each on 4 vCPUs (AMD EPYC, Intel Xeon).", "r²SCAN relaxation, 128 runs (170 atoms): 291 to 1,567 s each on 16 vCPUs (AMD EPYC, Intel Xeon).", "HSE06 single point, 4 runs (170 atoms): 476 to 1,054 s each on 16 vCPUs (AMD EPYC, Intel Xeon)."]}